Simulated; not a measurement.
{"formula": "Mn3AuN", "space_group": "Pm-3m", "property": "plasma frequency and Fermi velocity", "method": {"name": "r²SCAN", "program": "The DFT code and BoltzTraP2 26.3.1", "known_error": "In our tests on 28 metals, its plasma frequencies missed the measured ones by 13% in the median and were mostly too high, most of all in the magnets Fe and FeSn, at 1.7 and 2.6 times the measured."}, "notes": ["BoltzTraP2 interpolated the bands from 140 irreducible k-points. The sums over the Fermi surface are at 300 K, without spin–orbit coupling. The plasma frequency is Drude's, unscreened. All electrons are taken to have one mean free path λ, which isn't calculated. Correlations that make electrons heavier are left out.", "These are the figures of the magnetic order that is given, and can change much with that order.", "The remaining notes are on the crystal's structure and ground state.", "r²SCAN can give a metal moments that are too large, or that the real one lacks, and can choose the wrong order.", "r²SCAN's large moments on Mn made several metals' volumes over 5% too large in our tests."], "caution": "The crystal's structure or ground state is in some doubt; see the notes after the results.", "structure": {"cell": {"a": 4.017}, "sites": [["Mn", "3c", 0, 0.5, 0.5], ["Au", "1a", 0, 0, 0], ["N", "1b", 0.5, 0.5, 0.5]], "relaxed_in": "r²SCAN", "starting_structure": "a calculated one from the Materials Cloud three-dimensional crystals database, as copied in the data set Massive Atomic Diversity"}, "values": {"plasma_frequency_eV": 3.23, "rms_fermi_velocity_1e5_m_per_s": 4.34, "resistivity_times_mean_free_path_1e-16_ohm_m2": 23.1, "spin_polarisation_of_current_percent": 35}, "ground_state": {"method": "r²SCAN", "program": "dft", "energy_above_hull_meV_per_atom": 0, "magnetic_order": "ferromagnetic", "kind_of_order_is_decided_in_this_method": false}, "notes_on_the_results": {"notes": ["The mean plasma frequency is 2.66 eV for the majority spin and 1.84 eV for the minority spin, which add in squares. In these sums the two spins have 0.10 and 0.17 states per eV and atom, with root-mean-square velocities of 5.78 and 3.14 × 10⁵ m/s. With one relaxation time, the current's spin polarisation is 35%, in favour of the majority spin.", "The remaining notes are on the crystal's structure and ground state.", "The magnetic order is undecided, since the lowest states are too close to rank with confidence."]}, "run_times": {"this_property": ["r²SCAN single point with band energies, 2 runs (5 atoms, 12×12×12 k-mesh, spin-polarised): 37 s (bands at 55 k-points) and 38 s (bands at 140 k-points) on 4 vCPUs (Intel Xeon).", "r²SCAN single point with band energies (5 atoms, 12×12×12 k-mesh, bands at 320 k-points, spin-polarised): 21 s on 16 vCPUs (Intel Xeon).", "BoltzTraP2, band interpolation and Boltzmann transport, 2 runs (5 atoms, 7 bands): 8 s (140 irreducible k-points) and 9 s (55 irreducible k-points) on 4 vCPUs (Intel Xeon).", "Together these used 12 vCPU-minutes."]}}